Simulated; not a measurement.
{"formula": "TiOsSi", "space_group": "Ima2", "property": "vacancy", "of": {"defect": "Os vacancy", "site": ["Os", "4a", 0, 0, 0.3287], "charge": 0}, "method": {"name": "r²SCAN supercell, relaxed in a fixed cell", "program": "dft", "known_error": "In 25 pure metals the vacancy's energy was 0.3 eV from the measured one on average and up to 1.1 eV off; no alloy or metallic compound was checked, and of magnetic compounds only two oxides, whose O vacancies were 0.3 and 0.9 eV too high."}, "notes": ["It is in a supercell of 72 atoms that repeats every 9.6 Å.", "In the compound the chemical potential of Os is at most its element's, and wherever it is lower, the vacancy costs less by as much.", "An element's sites are numbered in the order in which the structure lists them.", "The values leave out spin–orbit coupling."], "caution": "Some of these results are doubtful; see the notes after them.", "values": {"formation_energy_with_its_atom_put_in_its_element_eV": 1.86, "the_same_with_no_atom_moved_eV": 2.08, "element_as": "hcp Os (space group P6_3/mmc)", "change_of_net_moment_muB": 0.0}, "structure": {"cell": {"a": 7.091, "b": 11.164, "c": 6.471}, "sites": [["Ti", "4b", 0.25, 0.0035, 0], ["Ti", "4b", 0.25, 0.2241, 0.3521], ["Ti", "4b", 0.25, 0.6961, 0.8777], ["Os", "4a", 0, 0, 0.3287], ["Os", "8c", 0.0358, 0.6269, 0.2075], ["Si", "4b", 0.25, 0.0322, 0.5905], ["Si", "8c", 0.0072, 0.6673, 0.579]], "relaxed_in": "r²SCAN", "starting_structure": "a calculated one from the Materials Project"}, "ground_state": {"method": "r²SCAN", "program": "dft", "energy_above_hull_meV_per_atom": 0, "magnetic_order": "none"}, "notes_on_the_results": {"notes": ["Another defect let the crystal relax to a form that is 3 meV per atom lower, so the crystal may be unstable, though in a metal so small a gain may come from the sampling of k-points.", "Of the sites that DFT relaxed, the cheapest is Os1.", "Relaxing moves the nearest atoms: 4 Si by 0.07 Å inwards on average; 4 Ti by 0.03 Å inwards on average; 2 Os by 0.01 Å inwards.", "The vacancy is set against the supercell relaxed without it, which lies 0.05 eV under the undistorted crystal. A learned potential (PET-OMat) gave DFT its first guesses. It finds the crystal itself ready to distort, as DFT does, so it didn't look for other minima, and one may be lower. Also relaxed: Os2, 0.39 eV higher (its largest move is Os's 0.27 Å). That comparison is only on the relaxation's coarser k-points.", "The remaining notes are on the crystal's structure and ground state.", "Learned potentials relaxed some other structures of this formula and put them higher, and DFT didn't calculate them, so one may still be lower."]}, "run_times": {"this_property": ["The learned potential PET-OMat, relaxations of a supercell with a vacancy (71 atoms, 2 defect positions): 48 s on 16 vCPUs (AMD EPYC).", "r²SCAN relaxation in a fixed cell, 3 runs (16 k-points): from 64 s (72 atoms, 8 steps) to 1.7 min (71 atoms, 7 steps) on 16 vCPUs (AMD EPYC), summing to 4.1 min.", "r²SCAN single point, 9 runs: from 23 s (18 atoms, 576 k-points) to 3.5 min (72 atoms, 144 k-points) on 16 vCPUs (AMD EPYC), summing to 13 min.", "r²SCAN single point (18 atoms, 64 k-points): 28 s on 4 vCPUs (AMD EPYC).", "Together these used 4.8 vCPU-hours.", "Its runs, timed or not, include those on the perfect crystal, but not any shared ones behind its element's energy."]}}